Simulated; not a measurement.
{"formula": "LaRu2", "space_group": "Fd-3m", "property": "relaxed structure and ground state", "method": {"name": "rVV10", "program": "VASP 6.6.1", "in_general": "The crystal is relaxed with density functional theory in VASP, a plane-wave PAW code, using rVV10, a nonlocal van der Waals functional, with spin. DFT starts from a learned potential's guess (PET-MAD or PET-OMat) where that lies near the starting structure, and from the starting structure too where the guess goes far. A few collinear magnetic orders are tried wherever a moment survives, and the relaxation keeps the starting symmetry unless such an order lowers it. All this is at 0 K, for perfectly ordered crystals, without zero-point energy, spin–orbit coupling or a Hubbard U. VASP gives the energies, forces and stresses, and our own optimiser moves the atoms and the cell, with the stress corrected for the finite cutoff."}, "structure": {"origin_choice": 2, "cell": {"a": 7.791}, "sites": [["La", "8a", 0.125, 0.125, 0.125], ["Ru", "16d", 0.5, 0.5, 0.5]], "relaxed_in": "rVV10", "starting_structure": "a measured one from the Crystallography Open Database", "before_relaxation": {"space_group": "Fd-3m", "origin_choice": 2, "cell": {"a": 7.71}, "sites": [["La", "8a", 0.125, 0.125, 0.125], ["Ru", "16d", 0.5, 0.5, 0.5]]}}, "values": {"volume_Å3_per_atom": 19.71, "density_g_per_cm3": 9.58, "formation_energy_eV_per_atom": -0.11, "band_gap_eV": 0.0, "magnetic_order": "none"}, "measured": ["Measured at an unlisted temperature: a = 7.710 Å (Dewees et al., Journal of the Less-Common Metals 86, L9, 1982; COD 1523459). The relaxed volume is 3.2% larger."], "notes_on_the_results": {"notes": ["Relaxed LaRu₂: space group Fd-3m, 6 atoms in the primitive cell, 19.71 Å³ per atom, 9.58 g/cm³", "Neighbours: La has 12 Ru at 3.23 Å and 4 La at 3.37 Å. Ru has 6 Ru at 2.75 Å and 6 La at 3.23 Å [icosahedron].", "Formation energy: −0.110 eV per atom, from double hcp La (space group P6_3/mmc) and hcp Ru (space group P6_3/mmc).", "Magnetism: no moments. No lower state came from starting with parallel or opposed spins.", "Band gap (rVV10): none, so it is a metal. The density of states at the Fermi level, averaged over about 0.1 eV, is 1.36 per eV per atom."]}, "run_times": {"this_calculation": ["VASP, rVV10 single point, 9 runs (6 atoms): from 31 s (4×4×4 k-mesh, spin-polarised, light settings) to 2.5 min (6×6×6 k-mesh, spin-polarised, light settings) on 16 vCPUs, summing to 13 min.", "The learned potential PET-OMat, finite-difference Hessian to precondition DFT's relaxation (6 atoms): 7 s on 4 vCPUs (AMD EPYC).", "VASP, rVV10 relaxation (6 atoms, 6×6×6 k-mesh, 3 steps): 97 s on 16 vCPUs (Intel Xeon).", "VASP, rVV10 single point with band energies (6 atoms, 7×7×7 k-mesh, bands at 45 k-points): 80 s on 16 vCPUs (AMD EPYC).", "Together these used 4.2 vCPU-hours."]}}